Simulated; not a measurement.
{"series": "Core levels after adsorption of aldehydes and ketones on hydroxylated α-Al₂O₃(0001), with 15.3 bridging OH per nm²", "what_changes": "the groups on the carbonyl", "about": "These values are gathered from the members' own records, and the series may have further members that aren't given here. A pair of members is compared in the methods that have both. The methods disagree on it if two put it in opposite orders, each by more than any stated margin, and it's otherwise too close to tell if one is within that margin. Signs are counted likewise. A percentage is null where the mean size is within the margin. Agreement between methods doesn't show that they're right.", "quantities": [{"quantity": "O 1s binding energy from the clean face's vacuum level, in eV", "methods_and_checks": ["Plane-wave PAW DFT in VASP 6.6.1, as the difference of total energies with and without a core hole, corrected on a surface for the hole's periodic images. Each functional takes the same structure, which r²SCAN+rVV10 in our DFT code relaxed, mostly from a learned potential's proposal. Each element's binding energies are tied to one measured line, so the functionals' agreement on their size shows little, and it's their changes between members that test them. The runs have a frozen core, and on our test molecules r²SCAN's 2p shifts of Al, Si, P and S were on average 6 to 7% larger than all-electron PySCF's, by up to 0.6 eV, and some metals' were off by as large a share or more. A small shift whose initial- and final-state parts nearly cancel can be off by a larger one. A member with unlike atoms of an element gives the sort that its note names. Unless the quantity names an element, that atom can be of another element from one member to the next, as the one that binds comes first. Outside metals each face has its own zero, its vacuum level, so a change of binding energy between faces includes that of their potentials, and spectra wouldn't show it as it stands. Members can differ in their site and coverage, and their own records have the known errors."], "members": [{"member": "butanal", "note": "1s of O in butanal (which has no bond to the surface), bonded to C; its own record has a doubt. Its energy was slow to settle, probably as electrons drifted into a level that the hole pulls down, so every functional's value may include some or all of that transfer.", "r²SCAN": 536.69, "HSE06": 536.82, "PBEsol": 536.7}, {"member": "benzaldehyde", "note": "1s of O in benzaldehyde (which has no bond to the surface), bonded to C; its own record has a doubt; its sort is unchecked against measurements. Its energy was slow to settle, probably as electrons drifted into a level that the hole pulls down, so every functional's value may include some or all of that transfer.", "HSE06": 536.39, "PBEsol": 536.33}]}, {"quantity": "shift of the named atom's line from the free molecule's, in eV", "methods_and_checks": ["Plane-wave PAW DFT in VASP 6.6.1, as the difference of total energies with and without a core hole, corrected on a surface for the hole's periodic images. Each functional takes the same structure, which r²SCAN+rVV10 in our DFT code relaxed, mostly from a learned potential's proposal. Each element's binding energies are tied to one measured line, so the functionals' agreement on their size shows little, and it's their changes between members that test them. The runs have a frozen core, and on our test molecules r²SCAN's 2p shifts of Al, Si, P and S were on average 6 to 7% larger than all-electron PySCF's, by up to 0.6 eV, and some metals' were off by as large a share or more. A small shift whose initial- and final-state parts nearly cancel can be off by a larger one. A member with unlike atoms of an element gives the sort that its note names. Unless the quantity names an element, that atom can be of another element from one member to the next, as the one that binds comes first. Outside metals each face has its own zero, its vacuum level, so a change of binding energy between faces includes that of their potentials, and spectra wouldn't show it as it stands. Members can differ in their site and coverage, and their own records have the known errors."], "members": [{"member": "butanal", "note": "1s of O in butanal (which has no bond to the surface), bonded to C; counted from free butanal's O bonded to C; its own record has a doubt. Its energy was slow to settle, probably as electrons drifted into a level that the hole pulls down, so every functional's value may include some or all of that transfer.", "r²SCAN": -1.51, "HSE06": -1.38, "PBEsol": -1.59}, {"member": "benzaldehyde", "note": "1s of O in benzaldehyde (which has no bond to the surface), bonded to C; counted from free benzaldehyde's O bonded to C; its own record has a doubt; its sort is unchecked against measurements. Its energy was slow to settle, probably as electrons drifted into a level that the hole pulls down, so every functional's value may include some or all of that transfer.", "HSE06": -1.01, "PBEsol": -1.17}]}]}